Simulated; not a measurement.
{"formula": "NiAsTe", "space_group": "P2_1/c", "property": "orbital make-up of the electronic states", "method": {"name": "r²SCAN, with Löwdin's projections of the states", "program": "our DFT code", "known_error": "In our tests on 61 crystals, our DFT code and VASP agreed within 0.05 eV on a centre and 1 point on a share nine times in ten, but another choice of orbitals often changes a share by 10 to 60% of itself, and typically moves a centre by 0.1 eV, or by 0.3 for an early metal's d and 0.7 for a metal's p."}, "notes": ["Our DFT code projects the states on free atoms' orbitals, made orthogonal by Löwdin's method, and our own script averages over energy, so counts and shares are approximate.", "A shell's centre is the mean energy of the middle 80% of its filled states, over all its element's atoms, and its marks are the means around their 10% and 90% points. Its count includes its share of the bonds, so a formally empty shell has one too.", "Energies are from the Fermi level, and states are counted down to −12 eV, or −17 for As 4s, As 4p, Te 5s and Te 5p. A shell may have gaps between its marks, so its centre is a mean and needn't be a level. Weight in a distant band can pull a mark far out, and the centre too.", "Densities of states are of both spins, and are converged to about 5%, except beside narrow peaks and in dips. Those at the Fermi level are averaged over about 0.1 eV, so beside a steep edge they take in its tail.", "The rest of the states lies in shells that aren't named, such as most elements' outer s, or in no orbital, as between the atoms. Most metals' empty p shells aren't projected on, so their neighbours' counts and shares take in part of that weight.", "These states are calculated without spin–orbit coupling, which would split Te 5p."], "values": {"filled_shells": {"Ni 3d": {"electrons_per_atom": 8.8, "centre_eV": -2.57, "lower_mark_eV": -4.0, "upper_mark_eV": -1.4}, "As 4s": {"electrons_per_atom": 1.8, "centre_eV": -11.2, "lower_mark_eV": -13.4, "upper_mark_eV": -5.8}, "As 4p": {"electrons_per_atom": 3.5, "centre_eV": -3.83, "lower_mark_eV": -7.2, "upper_mark_eV": -1.3}, "Te 5s": {"electrons_per_atom": 1.9, "centre_eV": -12.1, "lower_mark_eV": -13.8, "upper_mark_eV": -7.2}, "Te 5p": {"electrons_per_atom": 4.1, "centre_eV": -4.03, "lower_mark_eV": -7.2, "upper_mark_eV": -1.3}}, "states_at_the_fermi_level_per_eV_per_atom": 0.57, "mean_states_per_eV_per_atom_in_ranges_from_the_fermi_level": {"−1.5 to 0 eV": 0.38, "−0.3 to 0 eV": 0.54, "0 to 0.3 eV": 0.51, "0 to 1.5 eV": 0.52}, "shares_at_the_fermi_level_percent": {"Ni 3d": 43, "Te 5p": 24, "As 4p": 22, "As 4s": 5, "Te 5s": 3, "the rest": 3}, "states_at_the_fermi_level_per_eV_per_atom_of_its_element": {"Ni 3d": 0.73, "As 4s": 0.087, "As 4p": 0.38, "Te 5s": 0.051, "Te 5p": 0.41}}, "structure": {"cell": {"a": 6.338, "b": 6.064, "c": 6.32, "beta": 105.99}, "sites": [["Ni", "4e", 0.234, 0.0137, 0.2475], ["As", "4e", 0.1314, 0.1347, 0.8677], ["Te", "4e", 0.3491, 0.6281, 0.152]], "relaxed_in": "r²SCAN", "starting_structure": "a calculated one from the Alexandria database"}, "ground_state": {"method": "r²SCAN", "program": "our DFT code", "energy_above_hull_meV_per_atom": 47, "magnetic_order": "none"}, "notes_on_the_results": {"notes": ["Within 1.5 eV of the Fermi level the density of states, per eV and atom and averaged over about 0.1 eV, is highest (0.62) at +1.40 eV. Within 1.5 eV of the Fermi level it is lowest (0.20) at −0.95 eV."]}, "run_times": {"this_property": ["Our DFT code, r²SCAN single point with density of states (12 atoms, 6×6×6 k-mesh, 11×11×11 k-mesh for the density of states): 60 s on 16 vCPUs (AMD EPYC)."]}}